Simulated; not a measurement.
{"formula": "SrBi2Ta2O9", "space_group": "Aea2", "property": "point defect", "of": {"defect": "O vacancy", "site": ["O", "4a", 0, 0, 0.4866]}, "method": {"name": "DD-RSH-CAM supercell at one k-point, with the atoms held where r²SCAN left them after a search in PBEsol, and corrected for its size", "program": "VASP 6.6.1, with our DFT code for the band gap and the permittivities, and pydefect 0.10.1 for the correction", "known_error": "Seven anion vacancies' levels were 0.2 eV from measured ones on average."}, "notes": ["A shallow level's depth isn't the hybrid's own, since the model takes its mass and permittivity from the study in r²SCAN."], "caution": "Some of these results are doubtful; see the notes after them.", "structure": {"cell": {"a": 5.554, "b": 25.159, "c": 5.585}, "sites": [["Sr", "4a", 0, 0, 0], ["Bi", "8b", 0.0064, 0.2003, 0.1081], ["Ta", "8b", 0.0004, 0.0833, 0.5016], ["O", "4a", 0, 0, 0.4866], ["O", "8b", 0.0113, 0.158, 0.477], ["O", "8b", 0.2385, 0.424, 0.7305], ["O", "8b", 0.2406, 0.0744, 0.7507], ["O", "8b", 0.2455, 0.2501, 0.8035]], "relaxed_in": "r²SCAN", "starting_structure": "a calculated one from the Alexandria database"}, "values": {"host_band_gap_eV": 4.55, "stable_charges": [2, 1, 0], "further_charges_may_be_stable": true, "transition_levels": [{"charges": "+2/+1", "above_valence_band_eV": 4.55, "below_conduction_band_eV": 0.0, "kind": "shallow donor"}, {"charges": "+1/0", "above_valence_band_eV": 4.55, "below_conduction_band_eV": 0.0, "kind": "shallow donor"}]}, "ground_state": {"method": "r²SCAN", "program": "our DFT code", "energy_above_hull_meV_per_atom": 5, "magnetic_order": "none"}, "notes_on_the_results": {"notes": ["By its imaginary polar vibration the perfect crystal would distort at 0 K, and these numbers are for the undistorted form.", "Charges from +2 to 0 were calculated, in a supercell of 112 atoms whose images lie 11.2 Å apart. There, at one mean-value k-point, away from Γ, VASP relaxed eight defect structures with PBEsol, and then, with r²SCAN, the best at each charge that the defect held. A relaxation stops, often at its first step in the second functional, once it is predicted to gain under 4 meV more in the first or 8 meV in the second, and that gain is counted. One that runs out of steps may have up to 50 meV left. The size correction (after Kumagai and Oba) uses a static permittivity taken as 43 to 94 by axis. In our DFT code's perturbation theory with r²SCAN a polar vibration is imaginary, at 49i cm⁻¹, so the crystal has no static permittivity of its own, and that vibration is taken as real and very soft. Of two sites it is on the one that is lowest at a charge of +2, by 0.24 eV in PBEsol. Its other charges were started only there, and on another site its levels may differ. Of the five sites that O has, only three were calculated.", "VASP then ran DD-RSH-CAM on two of the defect's structures and on the perfect cell, with the atoms held. Those are the states that were stable in r²SCAN or might become so, and the hybrid hasn't tested any other charge. The valence-band top is the perfect cell's highest level, moved by r²SCAN's step from its k-point to the true top, and the gap of 4.5 eV is DD-RSH-CAM's by our DFT code. These values leave out spin–orbit coupling, which narrows the ground state's gap by 0.02 eV. DD-RSH-CAM's share of exact exchange falls from 100% at short range to 20% at long range, which is the inverse of the crystal's electronic permittivity, and is half way between at 0.4 Å. Where a band edge is made of d levels whose shell isn't full, DD-RSH-CAM's gap can be far too wide: by 1 to 3 eV in the monoxides from MnO to NiO (Liu et al., 2020, J. Phys.: Condens. Matter 32, 015502). In our tests it is 0.7 eV too wide in TiO₂, whose shell is empty, and in LiCoO₂, whose cobalt has no moment, it is 6.5 eV where HSE06 gives 4.2.", "As the Fermi level rises through the gap, the defect's charge goes from +2 to +1, then 0. (+2/+1) is shallow: no deeper state of its electron was found, and a hydrogen-like model with a calculated band mass of 0.5 free-electron masses binds it by under 0.01 eV. (+1/0) is shallow: no deeper state of its electron was found, and a hydrogen-like model with a calculated band mass of 0.5 free-electron masses binds it by under 0.01 eV. No negative state was found to be stable in the gap.", "Counting from the valence-band top, the study from r²SCAN's energies, in HSE06's gap of 3.7 eV, has (+2/+1) shallow, under 0.01 eV from the conduction-band bottom by a hydrogen-like model; (+1/0) shallow, under 0.01 eV from the conduction-band bottom by a hydrogen-like model.", "At a charge of +2, its 2 nearest Ta (at first 2.10 Å away) move about 0.15 Å outwards.", "In DD-RSH-CAM some of the charge is in a band at a charge of +1, so that state is left out.", "It didn't settle on every site, so a lower one may have been missed. No run was made at a negative charge, since the search stops where PBEsol shows no level of the defect's own for more electrons, so such a state isn't ruled out.", "These further numbers aren't settled. A state at a charge of +1 isn't counted, since some of the charge is in a band. If it is counted, then by DD-RSH-CAM's own states, at +2 and +1, (+2/+1) lies 0.01 eV below the conduction-band bottom. The energy of so spread an electron depends on the cell. At its one k-point, the perfect crystal's lowest empty level lies 0.34 eV above the conduction-band bottom, and the electron gains up to 0.30 eV by exchange with itself.", "The remaining notes are on the crystal's structure and ground state.", "The crystal lies 5 meV per atom above another structure of this formula, a measured one (COD 1525918) in space group Cmc2_1.", "Without spin–orbit coupling, a wide gap in r²SCAN of an oxide of Bi is typically within about 10% of the measured edge of absorption."]}, "run_times": {"this_property": ["Our DFT code, r²SCAN DFPT permittivity and Born charges with their ground state (28 atoms, 48 k-points, further k-points of its own for the field's response): 52 s on 16 vCPUs (AMD EPYC).", "Our DFT code, RPA@r²SCAN dielectric matrix at one q-point with its ground state (28 atoms, 4 k-points, 1,628 empty bands, 150 eV screening cutoff): 90 s on 16 vCPUs (AMD EPYC).", "Our DFT code, DD-RSH-CAM single point (28 atoms, 32 k-points): 61 min on 16 vCPUs (AMD EPYC).", "Our DFT code, DD-RSH-CAM's screened stand-in single point with band energies (28 atoms, 32 k-points, bands at 1 k-point): 71 min on 16 vCPUs (AMD EPYC).", "Our DFT code, r²SCAN single point (28 atoms, 32 k-points): 18 s on 4 vCPUs (AMD EPYC).", "Our DFT code, r²SCAN single point (28 atoms, 100 k-points): 15 s on 16 vCPUs (AMD EPYC).", "Our DFT code, HSE06 single point with band energies (28 atoms, 32 k-points, bands at 1 k-point): 52 min on 16 vCPUs (AMD EPYC).", "Our DFT code, r²SCAN single point with band energies (28 atoms, 60 k-points, bands at 4 k-points): 37 s on 4 vCPUs (AMD EPYC).", "Our DFT code, r²SCAN DFPT Γ-point phonons, permittivity and Born charges with their ground state (28 atoms, 48 k-points, further k-points of its own for the field's response): 2.6 min on 16 vCPUs (AMD EPYC).", "pydefect, finite-size charge corrections, 9 runs: 2 to 4 s each on 4 vCPUs (AMD EPYC), summing to 26 s.", "Its runs, timed or not, include those on the perfect crystal, and the semilocal search for the defect's structures."]}}